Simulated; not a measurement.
{"formula": "C10H10OS", "space_group": "P-1", "property": "band gap", "method": {"name": "HSE06, without phonons or spin–orbit coupling, but for the values that name the coupling", "program": "dft", "known_error": "In our tests on crystals of molecules or rare-gas atoms, HSE06's gap was 2 to 4.6 eV narrower than our G₀W₀'s and 3.8 narrower than one measured band gap, though 0.3 above one edge of absorption."}, "notes": ["HSE06's band edges were sought on its k-mesh, at points where the ground state's bands lie at or near their edges, and where its own levels pointed to a narrower gap. So a place that symmetry doesn't fix is usually taken from those bands, and is only rough.", "Coordinates of k are in the reciprocal axes of the conventional cell."], "structure": {"cell": {"a": 6.618, "b": 7.764, "c": 8.409, "alpha": 92.55, "beta": 91.1, "gamma": 95.51}, "sites": [["C", "2i", 0.0205, 0.1345, 0.3315], ["C", "2i", 0.0696, -0.0004, 0.2296], ["C", "2i", 0.0817, 0.1303, 0.8205], ["C", "2i", 0.152, 0.7155, 0.0305], ["C", "2i", 0.1775, 0.8567, 0.6177], ["C", "2i", 0.2812, 0.1221, 0.771], ["C", "2i", 0.2888, 0.5202, 0.62], ["C", "2i", 0.3282, 0.9861, 0.6709], ["C", "2i", 0.4169, 0.3784, 0.1692], ["C", "2i", 0.4503, 0.5739, 0.7341], ["H", "2i", 0.1387, 0.234, 0.3716], ["H", "2i", 0.143, 0.5984, 0.954], ["H", "2i", 0.1474, 0.4778, 0.6781], ["H", "2i", 0.2065, 0.8266, 0.9625], ["H", "2i", 0.2244, 0.9965, 0.1911], ["H", "2i", 0.2543, 0.7019, 0.1317], ["H", "2i", 0.3288, 0.4114, 0.5435], ["H", "2i", 0.2973, 0.3392, 0.0841], ["H", "2i", 0.3965, 0.2247, 0.8102], ["H", "2i", 0.4827, 0.9805, 0.6321], ["O", "2i", 0.0498, 0.2696, 0.9164], ["S", "2i", 0.2379, 0.6894, 0.4822]], "relaxed_in": "r²SCAN+rVV10", "starting_structure": "a measured one from the Crystallography Open Database"}, "values": {"band_gap_eV": 4.76, "gap_type": "indirect", "valence_top_at": "zone-boundary point k = (0.5, −0.5, 0)", "conduction_bottom_at": "near k = (0.29, 0.06, 0.22)", "least_direct_gap_eV": 4.81, "least_direct_gap_at": "near k = (0.33, 0.05, 0.13)", "band_gap_with_spin_orbit_eV": 4.76}, "ground_state": {"method": "r²SCAN+rVV10", "program": "dft", "energy_above_hull_meV_per_atom": 273, "band_gap_eV": 3.88, "magnetic_order": "none"}, "notes_on_the_results": {"notes": ["Spin–orbit coupling doesn't change the gap in r²SCAN on this structure, and so is taken not to change HSE06's.", "The remaining notes are on the crystal's structure and ground state.", "Its volume ends 8% smaller than in the measured structure from which it began. The calculation leaves out thermal and zero-point expansion."]}, "run_times": {"this_property": ["HSE06 single point with band energies (44 atoms, 18 k-points, bands at 9 k-points): 18 s on 16 vCPUs (AMD EPYC).", "r²SCAN single point, 2 runs (44 atoms): 13 s (24 k-points) and 19 s (96 k-points) on 16 vCPUs (Intel Xeon).", "r²SCAN single point with band energies, 3 runs (44 atoms, 24 k-points): from 11 s (bands at 15 k-points) to 32 s (bands at 114 k-points) on 16 vCPUs (Intel Xeon), summing to 66 s.", "r²SCAN+SOC single point with band energies (44 atoms, 24 k-points, with a search for the band edges over many further k-points): 42 s on 16 vCPUs (Intel Xeon).", "Together these used 42 vCPU-minutes.", "Of these, the runs added for a study of the band edges with spin–orbit coupling (methods run: r²SCAN, r²SCAN+SOC) used 37 vCPU-minutes.", "A calculation may also rest on runs that weren't added for it."]}}